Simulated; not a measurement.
{"formula": "C10H16N10S2Zn", "space_group": "C2/c", "property": "relaxed structure and formation energy", "method": {"name": "r²SCAN+rVV10", "program": "dft", "known_error": "On molecular and organic crystals with hydrogen in our tests, none with a Hubbard U, it put 14 formation energies 0.1 eV per atom below their measured enthalpies, and made volumes 5% too small, on average. Its competing phases and elements may have used any of our builds. Put on one zero, their energies agreed within 0.13 meV per atom in nine of ten, but about one magnetic run in fifty ended in another state."}, "notes": ["The hull is built from a list of measured and predicted phases of these elements, in the same method. Most of those were relaxed by a learned potential and then loosely by DFT, which in a few left the potential's cell as it was.", "The formation energy leaves out zero-point energy, which matters with so much hydrogen, and in our tests those of compounds rich in N–H bonds lay 0.06 to 0.19 eV per atom below their measured enthalpies.", "The cohesive energy is relative to free atoms, and not to free molecules.", "An organic compound can lie far above the hull and still keep, since its bonds change only over high barriers.", "The groups are judged by their atoms' distances, and leave out bonds to metals.", "A label such as C1 counts that element's sites, in the structure's order.", "The formation energy is relative to hcp Zn, graphite, N₂ molecules, H₂ molecules and orthorhombic S₈.", "Our list of phases has no other structure of this formula, so none was compared.", "In a crystal of molecules, the gap in r²SCAN+rVV10 was typically 35 to 45% narrower than by G₀W₀ in our tests."], "values": {"formation_energy_eV_per_atom": -0.058, "energy_above_hull_meV_per_atom": 217, "cohesive_energy_eV_per_atom": 4.42, "band_gap_eV": 4.75, "gap_is_direct": false, "least_direct_gap_eV": 4.78, "density_g_per_cm3": 1.54, "volume_Å3_per_atom": 11.23, "magnetic_order": "none", "covalent_groups_of_non_metals_per_formula_unit": {"CNS": 2, "C4H8N4": 2}, "dimensions_of_bonding": 0, "is_polar": false, "nearest_neighbours_Å": {"N–H": 1.02, "C–H": 1.09, "C–N": 1.18, "C–S": 1.61, "Zn–N": 1.93}, "neighbours": {"Zn": "4 N (2 at 1.93 and 2 at 1.99 Å) [ZnN₄ tetrahedron, angles 105 to 122°]", "C1": "1 N at 1.18 Å and 1 S at 1.61 Å (N–C–S 179°)", "C2 and C4": "3 H at 1.09 Å and 1 C at 1.47 Å", "C3 and C5": "2 N at 1.31 to 1.37 Å and 1 C at 1.47 Å", "N1": "1 C at 1.18 Å and 1 Zn at 1.93 Å (C–N–Zn 151°)", "N2": "1 C at 1.32 Å, 1 N at 1.38 Å (C–N–N 109°) and 1 Zn at 1.99 Å", "N3": "1 C at 1.31 Å and 1 N at 1.38 Å (C–N–N 107°)", "N4": "2 H at 1.02 and 1.03 Å (109° apart) and 1 N at 1.39 Å", "N5": "2 C at 1.36 and 1.37 Å and 1 N at 1.39 Å", "H1, H2, H3, H5, H6 and H7": "1 C at 1.09 Å", "H4": "1 N at 1.02 Å, facing 1 S at 2.65 Å (N–H···S 138°)", "H8": "1 N at 1.03 Å, facing 1 N at 1.98 Å (N–H···N 171°)", "S": "1 C at 1.61 Å"}, "lowest_mixture_of_other_formulas": [{"formula": "C3H6N6", "space_group": "P2_1/c", "share_of_atoms": 0.513, "formation_energy_eV_per_atom": -0.23}, {"formula": "(NH4)2S", "space_group": "Fm-3m", "share_of_atoms": 0.282, "formation_energy_eV_per_atom": -0.377, "structure_is_from": "OQMD"}, {"formula": "C", "share_of_atoms": 0.154}, {"formula": "ZnS", "space_group": "F-43m", "share_of_atoms": 0.051, "formation_energy_eV_per_atom": -0.973, "structure_is_from": "the Materials Project"}], "energy_above_that_mixture_meV_per_atom": 217}, "structure": {"cell": {"a": 14.731, "b": 9.29, "c": 13.317, "beta": 105.99}, "sites": [["Zn", "4e", 0, 0.1839, 0.25], ["C", "8f", 0.0459, 0.2938, 0.4719], ["C", "8f", 0.1266, 0.051, 0.9393], ["C", "8f", 0.1591, 0.0158, 0.8472], ["C", "8f", 0.1795, 0.4656, 0.3137], ["C", "8f", 0.2446, 0.0047, 0.7362], ["N", "8f", 0.0154, 0.2851, 0.3803], ["N", "8f", 0.1164, 0.0674, 0.2683], ["N", "8f", 0.17, 0.0755, 0.1985], ["N", "8f", 0.1911, 0.3581, 0.0985], ["N", "8f", 0.2401, 0.0636, 0.8292], ["H", "8f", 0.0497, 0.0514, 0.9187], ["H", "8f", 0.1522, -0.0283, 1.0013], ["H", "8f", 0.1102, 0.4702, 0.2571], ["H", "8f", 0.1316, 0.42, 0.0795], ["H", "8f", 0.1824, 0.4567, 0.8758], ["H", "8f", 0.1534, 0.1561, 0.9699], ["H", "8f", 0.1884, 0.3577, 0.348], ["H", "8f", 0.1774, 0.2647, 0.1329], ["S", "8f", 0.0861, 0.307, 0.5968]], "relaxed_in": "r²SCAN+rVV10", "before_relaxation": {"source": "a measured one from the Crystallography Open Database", "space_group": "C2/c", "cell": {"a": 14.701, "b": 10.056, "c": 13.341, "beta": 106.69}, "sites": [["Zn", "4e", 0, 0.1631, 0.25], ["C", "8f", 0.0515, 0.2876, 0.4658], ["C", "8f", 0.1194, 0.0767, 0.926], ["C", "8f", 0.1561, 0.0318, 0.8405], ["C", "8f", 0.1753, 0.4714, 0.3112], ["C", "8f", 0.2458, 0.0094, 0.7365], ["N", "8f", 0.0202, 0.2619, 0.3796], ["N", "8f", 0.116, 0.0527, 0.2667], ["N", "8f", 0.1729, 0.0684, 0.2002], ["N", "8f", 0.1959, 0.344, 0.1079], ["N", "8f", 0.2375, 0.0731, 0.823], ["H", "8f", 0.0588, 0.1187, 0.8975], ["H", "8f", 0.1123, 0.0016, 0.9676], ["H", "8f", 0.13, 0.4102, 0.2696], ["H", "8f", 0.1446, 0.3212, 0.1222], ["H", "8f", 0.145, 0.445, 0.814], ["H", "8f", 0.163, 0.1391, 0.9689], ["H", "8f", 0.2002, 0.4365, 0.3806], ["H", "8f", 0.2064, 0.3164, 0.0514], ["S", "8f", 0.0954, 0.3233, 0.5869]]}}, "measured": ["The calculation began from the structure of COD 2104492 (Marsh, Acta Crystallographica B, 2009, doi:10.1107/S0108768109046448)."], "notes_on_the_results": {"notes": ["DFT reaches this structure both by itself and after a learned potential has taken the relaxation's first steps. No distortion of lower symmetry was looked for, except any that an order of spins or orbitals brings, so the crystal may be unstable against one.", "Its volume ends 7% smaller and its cell's b ends 8% shorter than in the measured structure from which it began. The calculation leaves out thermal and zero-point expansion.", "The strongest bonds, judged by their lengths, form separate ZnC₁₀N₁₀H₁₆S₂ groups, and the shortest contact between those is N–H at 1.98 Å. Between atoms other than H it is N–N at 3.00 Å.", "No moments survive from a start with parallel spins.", "The band gap is indirect, from a point near k = (0, 0.47, 0) to the zone-boundary point k = (1, 0, 0). The least direct gap lies at a point near k = (0, 0.66, 0). Here k is in the reciprocal axes of the conventional cell."]}, "run_times": {"relaxation_and_ground_state": ["The learned potential PET-MAD, first guess at the structure, which DFT may not use (78 atoms): 2.2 min on 4 vCPUs (AMD EPYC).", "r²SCAN+rVV10 single point, 2 runs (78 atoms, 15 k-points, spin-polarised): 20 to 24 s each on 16 vCPUs (Intel Xeon).", "r²SCAN+rVV10 relaxation, 5 runs (78 atoms): from 7 s (9 k-points, 2 steps) to 73 s (15 k-points, 15 steps) on 16 vCPUs, summing to 3.0 min.", "r²SCAN+rVV10 single point with band energies, 3 runs (78 atoms, 15 k-points): from 11 s (bands at 15 k-points) to 23 s (bands at 50 k-points) on 16 vCPUs (AMD EPYC), summing to 47 s.", "Together these used 80 vCPU-minutes."]}}